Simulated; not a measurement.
{"formula": "FeSn3", "space_group": "I4_1/acd", "property": "magnetic moments under pressure", "method": {"name": "r²SCAN, from cells of slightly less and more volume with the shape and atoms relaxed, at 0 K", "program": "dft", "known_error": "In our tests of r²SCAN on three strongly magnetic metals, the net moment's fall with pressure was within 12% of the measured one in two of them, but three times too small in YFe₂, and in 29 crystals whose d ln m/d ln V was 1 or more, another meta-GGA found no magnetic order in half, and typically differed by a factor of two in the rest."}, "notes": ["The values leave out spin–orbit coupling.", "The remaining notes are on the crystal's structure and ground state.", "r²SCAN puts the magnetic metals Cr, Fe and Co too low in energy beside many of their compounds, so one that has been made can seem unstable, most of all where that element is among its competing phases. r²SCAN puts grey tin, the reference for Sn, about 0.1 eV per atom too far below white tin, the metal (against the real difference in Mehl et al., arXiv:2010.07168). So a metal's formation energy can be about 0.1 eV too high for each Sn atom, as our fit to measured intermetallics also finds, with a wide scatter. That changes its energy above the hull only where elemental Sn is a competing phase.", "r²SCAN can give a metal moments that are too large, or that the real one lacks, and can choose the wrong order."], "values": {"log_moment_slope_with_log_volume": 1.04, "hydrostatic_bulk_modulus_GPa": 59.8}, "structure": {"origin_choice": 2, "cell": {"a": 6.436, "c": 35.29}, "sites": [["Fe", "16d", 0, 0.25, 0.3389], ["Sn", "16f", 0.1571, 0.4071, 0.125], ["Sn", "32g", 0.2358, 0.0126, 0.0427]], "relaxed_in": "r²SCAN", "starting_structure": "a guess, made by putting other elements into another crystal's structure, and relaxing or resizing it with learned potentials"}, "ground_state": {"method": "r²SCAN", "program": "dft", "energy_above_hull_meV_per_atom": 159, "magnetic_order": "ferromagnetic"}, "notes_on_the_results": {"notes": ["With 2% less and more volume (steps of 0.02 in ln V), and the shape and atoms relaxed, in the same magnetic order, the pressure changes by +1.27 and −1.12 GPa, which is a bulk modulus of 59.8 GPa. Each 1% of volume changes a by 0.33% and c by 0.35%.", "The integral of the spin density's size, which is 0.75 μB per atom, changes by −2.09% when squeezed and by +2.08% when stretched, so d ln m/d ln V is 1.04. The net moment changes by −0.047 and +0.052 μB per formula unit."]}, "run_times": {"this_property": ["r²SCAN relaxation in a fixed cell, 7 runs (32 atoms, 128 k-points, spin-polarised): from 40 s (1 step) to 3.2 min (2 steps) on 16 vCPUs, summing to 12 min."]}}